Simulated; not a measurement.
{"formula": "Mn2VAl", "space_group": "Fm-3m", "property": "relaxed structure and ground state", "method": {"name": "PBEsol", "program": "VASP 6.6.1", "in_general": "The crystal is relaxed with density functional theory in VASP, a plane-wave PAW code, using PBEsol, a GGA functional, with spin. DFT starts from a learned potential's guess (PET-MAD or PET-OMat) where that lies near the starting structure, and from the starting structure too where the guess goes far. A few collinear magnetic orders are tried wherever a moment survives, and the relaxation keeps the starting symmetry unless such an order lowers it. All this is at 0 K, for perfectly ordered crystals, without zero-point energy, spin–orbit coupling, a Hubbard U or long-range dispersion forces. VASP gives the energies, forces and stresses, and our own optimiser moves the atoms and the cell, with the stress corrected for the finite cutoff."}, "structure": {"cell": {"a": 5.743}, "sites": [["Mn", "8c", 0.25, 0.25, 0.25], ["V", "4a", 0, 0, 0], ["Al", "4b", 0.5, 0.5, 0.5]], "relaxed_in": "PBEsol", "starting_structure": "a calculated one from the Materials Project", "before_relaxation": {"space_group": "Fm-3m", "cell": {"a": 6.061}, "sites": [["Mn", "8c", 0.25, 0.25, 0.25], ["V", "4a", 0, 0, 0], ["Al", "4b", 0.5, 0.5, 0.5]]}}, "values": {"volume_Å3_per_atom": 11.84, "density_g_per_cm3": 6.59, "formation_energy_eV_per_atom": -0.277, "band_gap_eV": 0.0, "magnetic_order": "ferrimagnetic", "net_spin_moment_μB_per_formula_unit": 1.98, "largest_atomic_spin_moment_μB": 1.29}, "notes_on_the_results": {"notes": ["Relaxed Mn₂VAl: space group Fm-3m, 4 atoms in the primitive cell, 11.84 Å³ per atom, 6.59 g/cm³", "Neighbours: Mn has 4 V at 2.49 Å, 4 Al at 2.49 Å and 6 Mn at 2.87 Å. V has 8 Mn at 2.49 Å and 6 Al at 2.87 Å. Al has 8 Mn at 2.49 Å and 6 V at 2.87 Å.", "Formation energy: −0.277 eV per atom, from α-Mn (space group I-43m, taken as ferrimagnetic, unlike the real metal), bcc V (space group Im-3m) and fcc Al (space group Fm-3m).", "Magnetism: ferrimagnetic, with a net moment of 1.98 μB per formula unit (μ₀M = 0.487 T). Spins are opposed in all of the Mn–V pairs at 2.49 Å and in none of the Mn–Mn pairs at 2.87 Å. The moments within atomic spheres, whose radii are about 0.4 of each atom's shortest bond and so grow with it, are Mn 1.29, V −0.61 μB.", "This is the lowest state found from 14 collinear starts. On the structure relaxed from parallel spins, rougher runs with fewer k-points give the states these energies in meV per Mn or V atom, by the share of pairs that are opposed: this order (all of Mn–V at 2.49 Å and none of Mn–Mn at 2.87 Å), 0; 3/4 of Mn–V at 2.49 Å and half of Mn–Mn at 2.87 Å (0.9 μB on Mn and 0.2 μB on V), +39; 2/3 of Mn–Mn at 2.87 Å (0.8 μB on Mn and no moment on V), +47. Some spins of a parallel start turned over by themselves, so there is no relaxed parallel state to compare with. The list leaves out further states, from +54 up.", "Band gap (PBEsol): none, so it is a metal. The density of states at the Fermi level, averaged over about 0.1 eV, is 0.72 per eV per atom. Its spin polarisation is 92%, in favour of the minority spin. It isn't a half-metal: the majority spin has a gap of 0.31 eV, but the Fermi level lies 0.14 eV below it."]}, "run_times": {"this_calculation": ["VASP, PBEsol single point, 16 runs: from 13 s (4 atoms, 5×5×5 k-mesh, spin-polarised, light settings) to 1.9 min (8 atoms, 256 k-points, spin-polarised, light settings) on 16 vCPUs, summing to 14 min.", "The learned potential PET-OMat, finite-difference Hessian to precondition DFT's relaxation, 4 runs: from 12 s to 16 s (both of those: 8 atoms) on 4 vCPUs (AMD EPYC), summing to 59 s.", "VASP, PBEsol relaxation, 4 runs (spin-polarised, 3 steps): from 44 s (4 atoms, 432 k-points) to 3.3 min (8 atoms, 490 k-points) on 16 vCPUs, summing to 8.1 min.", "VASP, PBEsol single point with band energies (4 atoms, 13×13×13 k-mesh, bands at 107 k-points, spin-polarised): 55 s on 16 vCPUs (AMD EPYC).", "Together these used 6.2 vCPU-hours."]}}